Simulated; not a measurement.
{"formula": "Ca3Al3N5", "space_group": "P-1", "property": "phonon spectrum", "method": {"name": "harmonic phonons by finite displacements in r²SCAN", "program": "The DFT code for the forces and phonopy 4.13 for the interpolation, with our own scripts for the force constants and sums", "known_error": "In our tests of r²SCAN on insulators without moments, the highest optical frequency at Γ, without any longitudinal shift, was typically 1.3% from the measured one (91 crystals) and the entropy at 298 K 1.2% (62), with nine in ten within about 6 and 4%, but one soft polar mode was 30% too low."}, "notes": ["The force constants are from frozen waves at 8 distinct wavevectors, on a superlattice that is at least 11 Å across.", "The LO–TO splitting is from Born charges and ε∞ found by perturbation theory with r²SCAN.", "The optical frequencies at Γ are without the shift of the longitudinal modes.", "The sums over the modes are given whether or not the crystal survives to each temperature, and leave out anharmonicity and thermal expansion.", "An instability between the calculated wavevectors could be missed, as could a weak one to a uniform strain.", "The Debye temperature is that of a Debye spectrum with the same mean frequency, and can lie far from the usual one, which rests on the sound waves.", "The dispersion's lines are in the reciprocal axes of the conventional cell, and run from Γ up to the wave that doubles the primitive cell. A point with * is interpolated, which is least sure for the lowest branches, and can make a real mode imaginary. At ζ = 0 the longitudinal modes have their shift for that direction.", "Wavevectors q are in the reciprocal axes of the conventional cell.", "The remaining notes are on the crystal's structure and ground state.", "The gap in r²SCAN is typically 20 to 30% too narrow, by our tests."], "values": {"has_imaginary_modes": false, "highest_frequency_cm-1": 872, "optical_frequencies_at_gamma_cm-1": [89, 113, 137, 147, 156, 158, 178, 184, 188, 199, 203, 205, 210, 225, 225, 238, 245, 253, 256, 276, 290, 299, 309, 316, 325, 332, 339, 351, 357, 370, 388, 392, 395, 413, 416, 430, 434, 462, 478, 478, 506, 534, 544, 550, 553, 557, 563, 582, 601, 619, 621, 635, 646, 657, 669, 675, 706, 716, 788, 803, 811, 826, 843], "highest_longitudinal_frequency_at_gamma_cm-1": 872, "frequencies_at_zone_boundary_cm-1": {"q = (0, 1/2, 1/2)": [74, 88, 104, 108, 126, 135, 138, 147, 162, 168, 179, 194, 201, 209, 216, 223, 230, 235, 241, 247, 250, 263, 276, 282, 282, 305, 307, 333, 334, 340, 346, 352, 385, 386, 398, 404, 409, 412, 436, 451, 454, 479, 485, 510, 520, 524, 545, 551, 558, 578, 581, 608, 618, 620, 632, 640, 673, 683, 694, 713, 753, 797, 803, 826, 841, 854], "q = (0, 0, 1/2)": [76, 86, 91, 101, 102, 128, 146, 156, 160, 172, 186, 186, 189, 200, 212, 215, 229, 230, 242, 246, 255, 263, 268, 276, 290, 301, 319, 322, 340, 344, 349, 370, 371, 384, 388, 396, 408, 426, 440, 454, 465, 471, 489, 510, 535, 538, 550, 561, 565, 578, 593, 600, 619, 621, 637, 645, 667, 673, 676, 711, 763, 796, 800, 809, 847, 861], "q = (1/2, 1/2, 1/2)": [77, 79, 88, 117, 138, 139, 147, 169, 176, 177, 189, 193, 196, 202, 221, 221, 227, 233, 238, 254, 260, 261, 278, 281, 286, 307, 308, 314, 323, 336, 343, 355, 365, 382, 391, 391, 403, 412, 428, 449, 456, 462, 496, 507, 526, 528, 540, 541, 572, 577, 589, 600, 619, 626, 639, 654, 668, 698, 716, 726, 728, 802, 808, 825, 833, 837], "q = (0, 1/2, 0)": [77, 82, 104, 112, 128, 137, 145, 163, 166, 184, 186, 192, 199, 203, 214, 221, 228, 229, 246, 246, 252, 254, 264, 279, 288, 308, 311, 316, 344, 347, 351, 362, 380, 386, 395, 396, 408, 415, 436, 439, 458, 468, 508, 513, 522, 524, 538, 555, 558, 577, 593, 595, 606, 614, 634, 660, 675, 686, 706, 728, 731, 786, 803, 829, 832, 857], "q = (1/2, 0, 0)": [78, 94, 95, 123, 128, 132, 147, 151, 160, 176, 176, 189, 203, 205, 216, 223, 228, 236, 241, 251, 260, 262, 268, 273, 275, 302, 321, 322, 332, 342, 345, 363, 363, 380, 386, 391, 397, 402, 448, 452, 454, 458, 484, 502, 534, 545, 551, 559, 570, 574, 590, 600, 614, 615, 636, 674, 676, 683, 684, 741, 766, 790, 796, 810, 832, 846], "q = (1/2, 1/2, 0)": [79, 81, 83, 121, 131, 138, 138, 148, 172, 175, 188, 194, 202, 207, 215, 227, 230, 247, 252, 263, 265, 268, 272, 275, 294, 298, 300, 311, 320, 333, 349, 361, 368, 378, 379, 396, 406, 410, 433, 448, 449, 474, 504, 505, 517, 528, 529, 549, 564, 571, 578, 595, 609, 639, 649, 665, 671, 688, 704, 746, 748, 790, 797, 828, 834, 838], "q = (1/2, 0, 1/2)": [80, 101, 117, 123, 137, 148, 160, 164, 166, 177, 178, 186, 194, 196, 207, 216, 225, 228, 245, 249, 257, 262, 275, 281, 281, 306, 311, 318, 331, 343, 347, 350, 355, 362, 375, 398, 399, 404, 435, 453, 457, 491, 502, 513, 525, 540, 550, 555, 563, 568, 577, 608, 618, 620, 646, 663, 686, 690, 701, 707, 730, 802, 806, 817, 837, 848]}, "dispersion_cm-1": {"(ζ, 0, 0)": {"ζ = 0": [0, 0, 0, 108, 113, 138, 147, 158, 159, 178, 184, 188, 200, 205, 210, 217, 225, 226, 238, 245, 256, 256, 276, 293, 299, 309, 316, 332, 332, 344, 357, 357, 370, 388, 392, 406, 413, 416, 434, 434, 463, 478, 480, 506, 534, 546, 550, 553, 557, 563, 582, 618, 621, 632, 646, 656, 668, 675, 702, 706, 788, 788, 803, 811, 826, 843], "ζ = 1/4*": [64, 68, 98, 106, 132, 132, 139, 143, 170, 175, 180, 187, 193, 202, 210, 222, 229, 233, 242, 247, 255, 257, 270, 285, 297, 300, 316, 324, 331, 345, 355, 360, 367, 378, 387, 397, 406, 422, 440, 445, 450, 464, 490, 506, 528, 539, 554, 557, 562, 578, 586, 601, 615, 626, 642, 667, 672, 675, 696, 724, 776, 791, 800, 811, 829, 845], "ζ = 1/2": [78, 94, 95, 123, 128, 132, 147, 151, 160, 176, 176, 189, 203, 205, 216, 223, 228, 236, 241, 251, 260, 262, 268, 273, 275, 302, 321, 322, 332, 342, 345, 363, 363, 380, 386, 391, 397, 402, 448, 452, 454, 458, 484, 502, 534, 545, 551, 559, 570, 574, 590, 600, 614, 615, 636, 674, 676, 683, 684, 741, 766, 790, 796, 810, 832, 846]}, "(0, ζ, 0)": {"ζ = 0": [0, 0, 0, 91, 113, 147, 150, 158, 158, 178, 188, 193, 200, 205, 207, 210, 225, 225, 244, 245, 256, 273, 276, 299, 309, 312, 316, 332, 334, 339, 353, 357, 371, 388, 392, 395, 414, 416, 434, 435, 471, 478, 478, 506, 534, 545, 550, 556, 563, 563, 582, 608, 621, 623, 644, 646, 666, 675, 706, 713, 738, 788, 803, 825, 843, 851], "ζ = 1/4*": [45, 68, 90, 104, 111, 132, 157, 160, 162, 173, 182, 192, 195, 204, 210, 216, 230, 232, 238, 252, 256, 263, 271, 291, 299, 306, 312, 324, 339, 347, 356, 364, 367, 387, 394, 402, 407, 411, 429, 449, 462, 468, 492, 512, 528, 537, 542, 556, 558, 571, 589, 604, 609, 621, 634, 655, 672, 680, 707, 719, 736, 787, 803, 826, 837, 855], "ζ = 1/2": [77, 82, 104, 112, 128, 137, 145, 163, 166, 184, 186, 192, 199, 203, 214, 221, 228, 229, 246, 246, 252, 254, 264, 279, 288, 308, 311, 316, 344, 347, 351, 362, 380, 386, 395, 396, 408, 415, 436, 439, 458, 468, 508, 513, 522, 524, 538, 555, 558, 577, 593, 595, 606, 614, 634, 660, 675, 686, 706, 728, 731, 786, 803, 829, 832, 857]}, "(0, 0, ζ)": {"ζ = 0": [0, 0, 0, 90, 113, 138, 147, 156, 158, 178, 188, 188, 199, 205, 205, 210, 225, 236, 245, 248, 256, 275, 276, 296, 299, 309, 316, 325, 332, 342, 353, 357, 373, 388, 392, 395, 413, 416, 434, 436, 476, 478, 484, 506, 534, 550, 550, 556, 563, 563, 582, 615, 621, 624, 646, 647, 657, 675, 679, 706, 766, 788, 803, 812, 843, 864], "ζ = 1/4*": [46, 55, 87, 91, 110, 122, 143, 158, 160, 170, 182, 190, 198, 204, 210, 217, 225, 233, 241, 249, 258, 272, 274, 285, 295, 304, 316, 323, 330, 342, 353, 364, 371, 388, 394, 400, 405, 420, 434, 448, 469, 475, 486, 510, 535, 541, 551, 560, 564, 567, 589, 611, 615, 628, 636, 648, 663, 675, 678, 708, 765, 792, 802, 811, 845, 862], "ζ = 1/2": [76, 86, 91, 101, 102, 128, 146, 156, 160, 172, 186, 186, 189, 200, 212, 215, 229, 230, 242, 246, 255, 263, 268, 276, 290, 301, 319, 322, 340, 344, 349, 370, 371, 384, 388, 396, 408, 426, 440, 454, 465, 471, 489, 510, 535, 538, 550, 561, 565, 578, 593, 600, 619, 621, 637, 645, 667, 673, 676, 711, 763, 796, 800, 809, 847, 861]}}, "density_of_states": {"bin_width_cm-1": 50, "percent_of_modes": [0, 4, 6, 9, 11, 9, 8, 8, 6, 5, 6, 7, 6, 5, 3, 2, 5, 1]}, "mean_frequency_cm-1": 408, "mean_frequency_by_element_cm-1": {"Ca": 210, "Al": 440, "N": 508}, "debye_temperature_of_the_mean_frequency_K": 782, "widest_gap_cm-1": 0, "zero_point_energy_meV_per_atom": 75.9, "vibrational_free_energy_meV_per_atom": {"50 K": 76, "100 K": 75, "200 K": 68, "298 K": 54, "600 K": -21, "1000 K": -176}, "vibrational_entropy_J_per_K_mol_atoms": {"50 K": 0.7, "100 K": 3.3, "200 K": 10.1, "298 K": 16.4, "600 K": 30.8, "1000 K": 42.8}, "isochoric_heat_capacity_J_per_K_mol_atoms": {"50 K": 1.9, "100 K": 6.3, "200 K": 13.6, "298 K": 17.9, "600 K": 22.7, "1000 K": 24.1}, "isochoric_specific_heat_at_298_K_J_per_g_K": 0.726, "mean_on_site_force_constant_N_per_m": {"Ca": 125, "Al": 359, "N": 247}, "rms_displacement_along_one_axis_at_298_K_Å": {"Ca": 0.089, "Al": 0.064, "N": 0.08}, "rms_displacement_along_one_axis_at_0_K_Å": {"Ca": 0.05, "Al": 0.043, "N": 0.056}, "rms_displacement_by_axis_at_298_K_Å": {"Ca": {"a": 0.09, "b": 0.094, "c": 0.08}, "Al": {"a": 0.062, "b": 0.067, "c": 0.063}, "N": {"a": 0.076, "b": 0.083, "c": 0.078}}}, "structure": {"cell": {"a": 5.626, "b": 6.91, "c": 8.286, "alpha": 108.28, "beta": 104.55, "gamma": 95.87}, "sites": [["Ca", "2i", 0.163, 0.1416, 0.2009], ["Ca", "2i", 0.1664, 0.3619, 0.8833], ["Ca", "2i", 0.3107, 0.9234, 0.6066], ["Al", "2i", 0.2057, 0.4532, 0.571], ["Al", "2i", 0.3746, 0.6231, 0.2898], ["Al", "2i", 0.4062, 0.8143, 0.9693], ["N", "2i", 0.113, 0.563, 0.3859], ["N", "2i", 0.2472, 0.7237, 0.1097], ["N", "2i", 0.2628, 0.022, 0.8978], ["N", "2i", 0.3365, 0.2094, 0.517], ["N", "2i", 0.4646, 0.6037, 0.7852]], "relaxed_in": "r²SCAN", "starting_structure": "a calculated one from the Materials Project"}, "ground_state": {"method": "r²SCAN", "program": "dft", "energy_above_hull_meV_per_atom": 0, "magnetic_order": "none"}, "notes_on_the_results": {"notes": ["The zone's boundary is listed only where a wave doubles the cell. The softest mode there has 55% of its kinetic energy on Ca, 25% on N and 20% on Al. Ca moves furthest.", "The spectrum has no gap wider than 6 cm⁻¹."]}, "run_times": {"this_property": ["r²SCAN single point, 298 runs: from 9 s (22 atoms, 96 k-points) to 62 s (44 atoms, 48 k-points) on 16 vCPUs, summing to 2.0 h.", "r²SCAN DFPT permittivity and Born charges with their ground state (22 atoms, 36 k-points, further k-points of its own for the field's response): 4.0 min on 4 vCPUs (AMD EPYC 7R43).", "phonopy, phonon spectrum and thermal properties from given force constants (22 atoms): 10 s on 4 vCPUs (AMD EPYC).", "phonopy, phonon density of states from given force constants (22 atoms): 5 s on 4 vCPUs (AMD EPYC).", "phonopy, phonon dispersion from given force constants (22 atoms): 2 s on 4 vCPUs (AMD EPYC).", "Together these used 31 vCPU-hours."]}}